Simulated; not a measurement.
{"formula": "Ta6WRu5", "space_group": "Immm", "property": "Mössbauer parameters", "of": {"nucleus": "99Ru"}, "method": {"name": "r²SCAN", "program": "dft", "known_error": "In our tests its isomer shifts missed 11 measured ones by 0.06 mm/s on average, of a range of 1.9."}, "notes": ["The parameters are for atoms at rest. Velocities are for the γ ray of 89.4 keV. The coupling is eQVzz, for the excited level's tabulated quadrupole moment Q of +231 mb (Stone, IAEA, INDC(NDS)-0833, 2021). A site's number counts its element's sites in the structure's order.", "The isomer shift is against Ru metal, from the density at the nucleus by a straight line that is fitted to the measured shifts of 11 sites. Four of those are complex ions, which we calculated in salts of our own choice. We haven't compared this nucleus's calculated couplings with measured ones.", "Spin–orbit coupling is left out, which can move the gradients at and beside Ta and W. In our tests it moved some heavy elements' by next to nothing, and Bi's in Bi₂Se₃ by over half."], "structure": {"cell": {"a": 4.416, "b": 6.49, "c": 13.293}, "sites": [["Ta", "4g", 0, 0.2458, 0], ["Ta", "8l", 0, 0.2529, 0.3341], ["W", "2b", 0, 0.5, 0.5], ["Ru", "2c", 0.5, 0.5, 0], ["Ru", "4i", 0, 0, 0.1744], ["Ru", "4j", 0.5, 0, 0.3373]], "relaxed_in": "r²SCAN", "starting_structure": "a calculated one from the Alexandria database"}, "values": {"sites": {"Ru1": {"isomer_shift_mm_per_s": -0.05, "quadrupole_coupling_mm_per_s": -0.19, "Vzz_1e21_V_per_m2": -2.42, "asymmetry": 0.5, "Vzz_axis": "along b"}, "Ru2": {"isomer_shift_mm_per_s": 0.0, "quadrupole_coupling_mm_per_s": 0.28, "Vzz_1e21_V_per_m2": 3.63, "asymmetry": 0.02, "Vzz_axis": "along b"}, "Ru3": {"isomer_shift_mm_per_s": -0.02, "quadrupole_coupling_mm_per_s": 0.15, "Vzz_1e21_V_per_m2": 1.92, "asymmetry": 0.1, "Vzz_axis": "along b"}}, "mean_isomer_shift_mm_per_s": -0.02}, "ground_state": {"method": "r²SCAN", "program": "dft", "energy_above_hull_meV_per_atom": 48, "magnetic_order": "none"}, "notes_on_the_results": {"notes": ["By Löwdin's projections, Ru1's d orbitals hold 7.30 electrons, and dxy + dx²−y² − (dxz + dyz)/2 − dz² is 0.00, with z along the axis of Vzz; Ru2's d orbitals hold 7.32 electrons, and dxy + dx²−y² − (dxz + dyz)/2 − dz² is −0.05, with z along the axis of Vzz; Ru3's d orbitals hold 7.34 electrons, and dxy + dx²−y² − (dxz + dyz)/2 − dz² is −0.05, with z along the axis of Vzz. These counts move charge from anions to cations, so they compare only between sites with like neighbours, and to about 0.03 electron. A positive imbalance makes Vzz more positive, but uneven p orbitals, which aren't counted, often outweigh it."]}, "run_times": {"this_property": ["r²SCAN single point with electric field gradients, 2 runs (12 atoms): 15 s (960 k-points) and 15 s (480 k-points) on 16 vCPUs (AMD EPYC).", "r²SCAN single point (12 atoms, 480 k-points): 18 s on 16 vCPUs (AMD EPYC).", "Together these used 13 vCPU-minutes."]}}